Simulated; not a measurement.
{"material": "Fm-3m BaF₂(110) on Im-3m Fe(110)", "what": "A dielectric film's permittivity, and the inverse capacitance of its ideal interface, calculated in r²SCAN+rVV10", "check_against_measurements": "The interface capacitance from this method failed its check against measurements, so it is only an ideal, abrupt interface's and shouldn't be taken for a real device's. On six measured capacitors it did worse than guessing, being about 60 m²/F too low for two of amorphous Al₂O₃, for which sapphire stood in, and from 7 too low to 9 too high for the others. The permittivities were far better than guessing, but also missed the bars that were set beforehand: the static one through a few crystals with soft modes, and the electronic one narrowly.", "cell": {"method": "Both lattices are from r²SCAN+rVV10 in VASP, and the electrode is strained to fit the film. This is the pair's smallest fit, whose faces needn't be those that would grow. The learned potential PET-MAD, with D3's dispersion, relaxed 32 placings and chose the endings and how the two lie. The potential has no spin, so it held the electrode rigid, with stand-ins for any Fe or Co. r²SCAN+rVV10 in our DFT code then relaxed the stack to 0.01 eV/Å, within any symmetry that it nearly had, and with the electrode's last 3 Å held where that potential left it. In DFT the electrode started as a ferromagnet. It wasn't searched for unstable modes, and nothing tests whether the two would react.", "film": {"bulk_lattice_lengths_A": [6.155, 6.155, 6.155], "atoms": 60, "thickness_between_outer_atoms_A": 20.3, "plane_at_the_interface_before_relaxing": "2 Ba and 4 F"}, "electrode": {"bulk_lattice_lengths_A": [2.855, 2.855, 2.855], "atoms": 45, "thickness_between_outer_atoms_A": 8.5, "plane_at_the_interface_before_relaxing": "9 Fe", "strain_in_the_plane": "+1.6% and +1.6%"}, "shortest_distance_across": "2.03 Å, from the electrode's Fe to the film's F"}, "definitions": "The permittivity is along the film's normal. For a film of thickness t, 1/C per area is t/(ε ε₀) plus this one interface's inverse capacitance, and a capacitor's other interface adds its own. t counts from where the film would begin if all its atoms had the density of its middle, and each Å by which that plane is moved into the film adds 11.29/ε m²/F. A negative value only means that the film acts thinner than t. The added oxide thickness is the same quantity in Å of SiO₂. The electrode's imperfect screening is included. A small part of that, the Fermi level's rise within its bands, was worked out from its levels outside the program. Here t counts from 1.32 Å above the electrode's highest atom. Our DFT code's own output counts t from the input's dielectric_boundary, midway between the two sides, and lacks that small part, so it prints another value.", "with_relaxed_ions": {"method": "r²SCAN+rVV10, on 4×4 k-points with 0.15 eV of Gaussian smearing. A charged sheet over the film draws in 3×10¹² electrons per cm², and the values come from a straight line through the potential's change in the film. The ions relax in its field, at 0 K, with the film free along its normal and in shear but clamped in its plane. Constant forces cancel those that the first relaxation left.", "program": "Our DFT code (PAW, 500 eV)", "known_error": "The permittivity was a median of 4% from measurements at room temperature, on 39 crystals, but four of the five measured above 30 came out 18 to 110% too high. The inverse capacitance failed its check, and in trials on about 40 stacks a thicker film, a tighter relaxation or an electrode's finer k-mesh moved it by up to 0.8 m²/F, but for one that then fell into another structure.", "warnings": ["Some of these results are doubtful; see the notes after them."], "moment_of_the_cell_bohr_magnetons": 124.5, "errors_from_the_lines_bend_and_any_leak_alone": {"permittivity": 0.1, "inverse_capacitance_m2_per_F": 0.3}, "static_permittivity": 7.42, "inverse_interface_capacitance_m2_per_F": -1.6, "added_oxide_thickness_A": -0.6, "notes_on_the_results": {"warnings": ["The gate stack's results may be inaccurate because the permittivity varies by 1.7% near the middle of the film. Use a thicker film of one material."]}}, "with_frozen_ions": {"method": "r²SCAN+rVV10, on 4×4 k-points with 0.15 eV of Gaussian smearing. A charged sheet over the film draws in 3×10¹² electrons per cm², and the values come from a straight line through the potential's change in the film. The ions are frozen.", "program": "Our DFT code (PAW, 500 eV)", "known_error": "The permittivity was 5% too high on average, against 36 measured crystals. This inverse capacitance wasn't compared with measurements. A k-mesh twice as fine moved it by up to 0.3 m²/F on ten electrodes. VASP repeated it within 0.5 on five of the six stacks that had a value in both codes.", "moment_of_the_cell_bohr_magnetons": 124.5, "errors_from_the_lines_bend_and_any_leak_alone": {"permittivity": 0.002, "inverse_capacitance_m2_per_F": 0.05}, "electronic_permittivity": 2.3, "inverse_interface_capacitance_m2_per_F": 1.1, "added_oxide_thickness_A": 0.4}, "bulk_crystal": {"method": "The dielectric response of the film's bulk crystal in r²SCAN+rVV10, along the film's normal, at 0 K and in a fixed cell", "program": "our DFT code", "known_error": "Against measurements, the electronic value was 5% too high on average (41 crystals). The static one was a median of 5% off (43), but up to 60% too high where a mode is soft, and over three times too high in rutile.", "pressure_at_this_lattice_GPa": 0.2, "static_permittivity": 7.33, "electronic_permittivity": 2.3}, "structure": {"about": "As relaxed above. The first 60 atoms are the film's.", "cell_in_the_plane_A": [[4.352, 6.155], [-4.352, 6.155]], "symbols": "Ba F F Ba F F Ba F F Ba F F Ba F F Ba F F Ba F F Ba F F Ba F F Ba F F Ba F F Ba F F Ba F F Ba F F Ba F F Ba F F Ba F F Ba F F Ba F F Ba F F Fe Fe Fe Fe Fe Fe Fe Fe Fe Fe Fe Fe Fe Fe Fe Fe Fe Fe Fe Fe Fe Fe Fe Fe Fe Fe Fe Fe Fe Fe Fe Fe Fe Fe Fe Fe Fe Fe Fe Fe Fe Fe Fe Fe Fe", "positions_A": "1.07 3.33 36.36; -1.11 4.77 36.43; -1.11 1.89 36.43; 3.25 6.41 34.37; -3.28 7.96 34.30; 1.07 4.85 34.30; 1.07 3.33 32.10; -1.11 4.87 32.14; -1.11 1.78 32.14; -1.10 0.25 29.96; -3.28 7.94 29.94; 1.07 4.87 29.94; -3.28 9.48 27.76; -1.10 4.87 27.77; -1.10 1.79 27.77; -1.10 0.25 25.59; -3.28 7.95 25.58; 1.07 4.87 25.58; 1.08 3.33 23.40; -1.10 4.86 23.41; -1.10 1.78 23.40; 3.25 6.40 21.23; -3.28 7.96 21.22; 1.08 4.86 21.21; -3.28 9.46 19.03; -1.09 4.85 19.02; -1.08 1.81 19.13; -1.09 0.23 16.95; -3.29 7.68 17.23; 1.03 4.95 16.18; 1.07 9.48 36.36; -1.11 10.92 36.43; -1.11 8.05 36.43; -1.11 6.41 34.37; 1.07 7.96 34.30; -3.28 4.85 34.30; 1.07 9.48 32.10; -1.11 11.03 32.14; -1.11 7.94 32.14; -1.10 6.41 29.96; 1.07 7.94 29.94; -3.28 4.87 29.94; -3.28 3.33 27.76; -1.10 11.02 27.77; -1.10 7.94 27.77; -1.10 6.40 25.59; 1.07 7.95 25.58; -3.28 4.86 25.58; -3.28 3.33 23.39; -1.10 11.02 23.41; -1.10 7.94 23.41; -1.10 6.41 21.23; 1.08 7.95 21.22; -3.27 4.86 21.20; 1.09 9.45 19.01; -1.10 10.99 19.00; -1.12 7.98 19.13; -1.13 6.41 16.95; 1.09 7.56 17.34; -3.13 4.54 16.46; -0.07 8.14 6.00; -0.55 9.51 7.98; -0.07 8.13 9.97; -0.56 9.49 11.93; -0.05 8.17 13.87; 1.38 10.19 6.00; -3.45 5.40 7.98; 1.38 10.19 9.98; -3.45 5.37 11.99; 1.34 10.29 14.46; 3.32 4.72 6.00; 2.83 6.09 7.98; 3.32 4.72 9.96; 2.82 6.09 11.92; 3.31 4.71 13.80; -1.52 6.09 6.00; -2.00 7.45 7.98; -1.52 6.08 9.97; -2.02 7.47 11.91; -1.54 6.12 13.78; 0.42 0.62 6.00; -0.07 1.98 7.98; 0.42 0.61 9.96; -0.08 1.98 11.93; 0.37 0.63 13.86; 2.35 7.45 6.00; 1.87 8.82 7.98; 2.34 7.47 9.97; 1.84 8.86 12.01; 2.34 7.42 13.85; 1.87 2.67 6.00; 1.38 4.04 7.98; 1.85 2.68 9.96; 1.38 4.03 12.03; 1.89 2.58 13.96; -0.55 3.35 6.00; -1.04 4.72 7.98; -0.56 3.35 9.97; -1.03 4.70 11.95; -0.61 3.33 13.88; 0.90 5.40 6.00; 0.42 6.77 7.98; 0.90 5.40 9.98; 0.41 6.74 11.98; 0.86 5.40 14.21"}, "run_times": ["structure search with the learned potential PET-MAD and D3 (105 atoms): 209 s on 16 vCPUs (AMD EPYC).", "r²SCAN+rVV10 relaxation of the stack in our DFT code (105 atoms): 1,239 s on 32 vCPUs (AMD EPYC).", "r²SCAN+rVV10 gating of the stack with frozen ions in our DFT code (105 atoms): 1,056 s on 32 vCPUs (AMD EPYC).", "r²SCAN+rVV10 gating of the stack with relaxed ions in our DFT code (105 atoms): 1,527 s on 60 vCPUs (AMD EPYC).", "r²SCAN+rVV10 dielectric response of the bulk crystal in our DFT code (3 atoms): 16 s on 16 vCPUs (AMD EPYC)."]}